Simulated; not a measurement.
{"formula": "Ti6Ni7Al16", "space_group": "Fm-3m", "property": "surface energy and work function", "of": {"face": "(1 0 0)", "terminations": ["4 Al, with Ti at 0.23 Å beneath it as cut", "4 Al, with Ti4Ni3 at 1.40 Å beneath it as cut"]}, "method": {"name": "r²SCAN on a slab", "program": "dft", "known_error": "In our r²SCAN tests, work functions were 0.2 eV too low on average and up to 0.7 (37 faces of 16 crystals), and five elements' mean surface energies within 21% of measurement; compounds' are untested."}, "notes": ["The slab has no spin, so any moment that Ni would take up at the face is left out.", "The surface stress is rough: in our test on one face of a metal, it went from 0.8 to 1.9 N/m with the mesh and the thickness.", "The cut breaks 17.4 Al–Al (2.66 Å), 17.4 Ni–Al (2.40 to 2.58 Å), 17.4 Ti–Al (2.71 to 3.05 Å), 5.8 Ti–Ni (3.04 Å) and 5.8 Ti–Ti (3.03 Å) bonds per nm², for the two new faces together.", "The slab's two sides differ, so its energy and stress are their means, and any pair of numbers is in the order of the terminations.", "The slab is bare and stoichiometric. A learned potential (PET-OMat) chose its cut and starting positions, from which r²SCAN relaxed it, with its middle held. A reconstruction may have been missed, and no other thickness was tried."], "values": {"mean_surface_energy_J_per_m2": 2.12, "work_function_eV": [4.29, 4.25], "mean_tensile_surface_stress_averaged_over_directions_N_per_m": 1.1, "outer_atoms_move_out_from_slab_middle_A": [{"Al": -0.04}, {"Al": -0.16}]}, "structure": {"cell": {"a": 11.734}, "sites": [["Ti", "24e", 0.3173, 0, 0], ["Ni", "4a", 0, 0, 0], ["Ni", "24d", 0, 0.25, 0.25], ["Al", "32f", 0.119, 0.119, 0.119], ["Al", "32f", 0.3372, 0.3372, 0.3372]], "relaxed_in": "r²SCAN", "starting_structure": "a calculated one from the Materials Project", "slab": {"atoms": 58, "thickness_A": 11.7, "surface_cell": {"a": 8.3, "b": 8.3, "gamma": 90.0}}}, "ground_state": {"method": "r²SCAN", "program": "dft", "energy_above_hull_meV_per_atom": 0, "magnetic_order": "none"}, "notes_on_the_results": {"notes": ["Another cut of this face gives 2.06 J/m²."]}, "run_times": {"this_property": ["The learned potential PET-OMat, first guess at the structure, which DFT may not use (29 atoms): 7 s on 4 vCPUs (AMD EPYC).", "The learned potential PET-OMat, screening and relaxations of candidate slabs, 4 runs: from 38 s (at most 112 atoms, 1 face) to 3.7 min (at most 200 atoms, 3 faces) on 16 vCPUs, summing to 6.7 min.", "r²SCAN relaxation in a fixed cell (58 atoms, 25 k-points, cell with vacuum, 5 steps): 3.5 min on 4 vCPUs (Intel Xeon Platinum 8488C).", "r²SCAN relaxation in a fixed cell (58 atoms, 25 k-points, cell with vacuum, 4 steps): 5 s on one H100 GPU.", "r²SCAN relaxation in a fixed cell, 3 runs (cell with vacuum): from 33 s (58 atoms, 25 k-points, 6 steps) to 2.5 min (87 atoms, 20 k-points, 5 steps) on 16 vCPUs (Intel Xeon), summing to 4.9 min.", "r²SCAN single point, 5 runs: from 94 s (58 atoms, 49 k-points, cell with vacuum) to 22 min (87 atoms, 35 k-points, cell with vacuum) on 4 vCPUs, summing to 33 min.", "r²SCAN single point, 3 runs: from 48 s (58 atoms, 49 k-points, cell with vacuum) to 1.7 min (87 atoms, 35 k-points, cell with vacuum) on 16 vCPUs, summing to 4.0 min.", "Together these used 6.6 vCPU-hours and 5 s of an H100.", "These runs were for 5 cuts of its faces together."]}}